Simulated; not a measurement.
{"formula": "BaZrO3", "space_group": "Pm-3m", "property": "relaxed structure and ground state", "method": {"name": "PBE", "program": "dft", "in_general": "The crystal is relaxed with density functional theory in a plane-wave PAW code, using PBE, a GGA functional, with spin. DFT starts from a learned potential's guess (PET-MAD or PET-OMat) where that lies near the starting structure, and from the starting structure too where the guess goes far. A few collinear magnetic orders are tried wherever a moment survives, and the relaxation keeps the starting symmetry unless such an order lowers it. All this is at 0 K, for perfectly ordered crystals, without zero-point energy, spin–orbit coupling, a Hubbard U or long-range dispersion forces."}, "values": {"volume_Å3_per_atom": 15.11, "density_g_per_cm3": 6.08, "formation_energy_eV_per_atom": -3.282, "band_gap_eV": 3.18, "least_direct_gap_eV": 3.4, "magnetic_order": "none"}, "structure": {"cell": {"a": 4.227}, "sites": [["Ba", "1a", 0, 0, 0], ["Zr", "1b", 0.5, 0.5, 0.5], ["O", "3c", 0, 0.5, 0.5]], "relaxed_in": "PBE", "starting_structure": "a measured one from the Crystallography Open Database", "before_relaxation": {"space_group": "Pm-3m", "cell": {"a": 4.191}, "sites": [["Ba", "1a", 0, 0, 0], ["Zr", "1b", 0.5, 0.5, 0.5], ["O", "3c", 0, 0.5, 0.5]]}}, "measured": ["Measured at an unlisted temperature: a = 4.191 Å (Levin et al., Journal of Solid State Chemistry 175, 170, 2003; COD 1532743). The relaxed volume is 2.6% larger."], "notes_on_the_results": {"notes": ["Relaxed BaZrO₃: space group Pm-3m, 5 atoms in the primitive cell, 15.11 Å³ per atom, 6.08 g/cm³", "Neighbours: Ba has 12 O at 2.99 Å [BaO₁₂ cuboctahedron]. Zr has 6 O at 2.11 Å [ZrO₆ octahedron]. O has 2 Zr at 2.11 Å (180° apart) and 4 Ba at 2.99 Å. The shortest Ba–Zr distance is 3.66 Å.", "Formation energy: −3.282 eV per atom, from bcc Ba (space group Im-3m), hcp Zr (space group P6_3/mmc) and O₂ molecules.", "Magnetism: no moments survive from a start with parallel spins.", "Band gap (PBE): 3.18 eV, indirect, from R to Γ. The least direct gap is 3.40 eV, at Γ."]}, "run_times": {"this_calculation": ["PBE single point, 2 runs (5 atoms): 2 s (500 k-points) and 5 s (128 k-points, spin-polarised) on 4 vCPUs (Intel Xeon).", "PBE relaxation (5 atoms, 128 k-points, 5 steps): 3 s on 4 vCPUs (Intel Xeon).", "PBE single point with band energies, 2 runs (5 atoms, 128 k-points): 1 s (bands at 49 k-points) and 1 s (bands at 4 k-points) on 4 vCPUs (Intel Xeon).", "Together these used 48 vCPU-seconds."]}}